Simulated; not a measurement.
{"title": "HF replacing OH on (*O)₂SiF(OH), on α-quartz SiO₂(0001) with 9.7 geminal silanols per nm²", "sort": "exchange of an end group", "process": "chemical etching, by neutral molecules or atoms in a vacuum, with no ions, light or solvent", "equation": "(*O)₂SiF(OH) + HF(g) → (*O)₂SiF₂ + H₂O(g)", "notation": "A star marks an atom that is bound to the rest of the solid, a dot a dangling bond, and (g) one molecule or atom in the gas.", "surface": "α-quartz SiO₂(0001) with 9.7 geminal silanols per nm². On the reacting Si atom, F took the place of OH.", "molecules": ["HF, hydrogen fluoride"], "series": [{"series": "A molecule breaks one of a surface atom's bonds (the proton's relay: none; the surface: α-quartz SiO₂(0001) with 9.7 geminal silanols per nm²; the site: 1; the bond: to OH; the atom's end groups: F(OH); the atom's bonds to the solid: 2)", "what_changes": "the etchant", "here": "HF"}, {"series": "A molecule breaks one of a surface atom's bonds (the etchant: HF; the surface: α-quartz SiO₂(0001) with 9.7 geminal silanols per nm²; the site: 1; the bond: to OH; the atom's end groups: F(OH); the atom's bonds to the solid: 2)", "what_changes": "the proton's relay", "here": "none"}, {"series": "A molecule breaks one of a surface atom's bonds (the etchant: HF; the proton's relay: none; the surface: α-quartz SiO₂(0001) with 9.7 geminal silanols per nm²; the site: 1; the atom's bonds to the solid: 2; the kind of bond: an end group's)", "what_changes": "the atom's end groups", "here": "F(OH), bond to OH"}, {"series": "A molecule breaks one of a surface atom's bonds (the etchant: HF; the proton's relay: none; the atom's end groups: F(OH); the atom's bonds to the solid: 2; the kind of bond: an end group's)", "what_changes": "the surface and its site", "here": "α-quartz SiO₂(0001) with 9.7 geminal silanols per nm²; site 1; (*O)₂SiF(OH); bond to OH"}], "method": {"slab": "The slab was cut from the bulk crystal, with five planes of Si. Its lowest layers are held at the bulk's places, and their cut bonds are capped with OH. Its top was annealed with the learned potential PET-MAD-S 1.6, and r²SCAN+rVV10 then chose among several forms. For this record DFT relaxed all but the 56 held atoms of the slab's 146 (Si₃₅H₂₇O₈₃F), in a periodic cell of 12.88 by 12.88 Å at 120° (1.44 nm²) that is 25 Å high. The cell's sides and the held atoms' places were set beforehand, with our DFT code, another plane-wave PAW code.", "dft": "Plane-wave PAW DFT in VASP 6.6.1, with a cutoff of 500 eV, the Γ point alone, Gaussian smearing of 0.01 eV and a dipole correction. Each gas is one molecule in a box, at the same cutoff. The PAW datasets are VASP's F_GW_new, H_GW, O_GW_new and Si, whose projectors are applied in real space on slabs. Structures were converged on r²SCAN+rVV10's own forces, to 0.03 eV/Å unless a doubt says otherwise, by our optimiser, in which a learned potential only chooses the next point. Each energy is then a single point from a fresh start, with its total moment held at a whole number. Where a closed shell on a slab had orbitals that polarise easily, or a narrow gap, a start with opposed moments was tried too, and a triplet if that won, if the gap was narrow or, in r²SCAN+rVV10, if one atom had filled and empty levels close together. A molecule with a small gap was tried at other total moments. Other methods began from r²SCAN+rVV10's moments, and on a slab kept an open shell's total. The lowest state is given, and that search can miss a lower one. The values in HSE06-D3(BJ), rev-vdW-DF2 and RPBE are such single points on r²SCAN+rVV10's structures, and not those methods' own minima or saddles. RPBE has no dispersion term, so can put a state that dispersion binds, as it does a large adsorbed molecule, far too high. Short launches in RPBE start each run, seed its spins, and print the charges of r²SCAN+rVV10's orbitals, which they then hold still. Their energies and forces, of which VASP can warn, aren't used. HSE06's exact exchange is on VASP's coarser grid (PRECFOCK = Fast), which by an estimate puts about 1% of such cases off by 0.02 to 0.05 eV, or over 10% of a small value.", "search": "Paths were searched with the potential PET-MAD (PET-MAD-S 1.6, learned from r²SCAN without spin), with D3(BJ) added. From 1 choice of reacting atoms it relaxed 152 poses with the bonds half made, tried to climb from 2 of them to saddles, and drove the bonds from 42 other starts, and found 3 paths, repeats included. 2 of the lowest paths were then tried in DFT. The record gives one that runs downhill from the gas if there is one, and otherwise the lowest, preferring those without side reactions. Each saddle has a negative curvature in DFT, and was followed down on both sides. A lower path, or another reaction altogether, may exist. Any barrier between the gas and the path's start wasn't searched for in DFT. Beside those counts, a second search from 21 new starts, with another learned potential, offered DFT one further path. The path that is given came from it. The lowest product was also sought by a second search, from new starts.", "clusters": "A value “on a cluster” is the slab's in HSE06-D3(BJ), plus the named method's less HSE06-D3(BJ)'s on H4F2O3Si, which is cut from each structure around the reacting atoms, with H on its 2 cut bonds. A gas is its own cluster. Those runs are PySCF's, all-electron and scalar-relativistic (X2C), with density fitting and no counterpoise correction. The functionals are in x2c-TZVPPall with added diffuse functions, and the VV10 and rVV10 terms are evaluated on densities that were converged without them. CCSD(T) is on restricted Hartree–Fock orbitals in x2c-TZVPPall, with a frozen core, and without the empty natural orbitals that MP2 and HSE06 hardly fill. MP2 adds those orbitals and the step to x2c-QZVPPall with diffuse functions, without extrapolating. Whatever the cluster leaves out, such as most of a molecule's binding by dispersion, stays the hybrid's. As a test of the cut, the change from r²SCAN+rVV10 to HSE06-D3(BJ) in the barrier differs by 0.03 eV between cluster and slab, or 3% of that value. In six steps of deposition, ωB97M-V's values on a cluster lay a mean 0.07 eV (6%) from its values on the whole slab in our DFT code, mostly binding more, and 0.19 eV (25%) for one adsorption.", "zero_point_terms": "They are harmonic, from the vibrations of 8 atoms at and around the reacting bonds, with all the others held. DFT's are from central differences of 0.03 Å, which soften the turning of an X–H, so that a free H₂'s or HF's reads up to about 200i cm⁻¹. "}, "known_errors": ["Where 17 saddles from the same search were set against experiments, mostly for small molecules on silicon and metals, r²SCAN+rVV10's energy from the gas was off by 0.38 eV on average (70% of their mean size), and too low in 16. Against seven measured activation energies of eliminations from silanes, halodisilanes and germanes in the gas, r²SCAN+rVV10 with zero-point terms was off by 0.18 eV on average (8%), and missed our mark on the changes between like reactions (0.28 eV off, or about 100% of their mean size). On those molecules ωB97M-V (7%) and CCSD(T) (5%) met our marks. The highest step of one atom's removal didn't predict the measured activation energies of eight whole etches of Si and SiO₂, and missed our mark. Three of those, all by halogens or their atoms, had a stage for which no path to a stable product was found, and the other five were off by 0.8 eV on average (about 80%). These checks, and any counts of repeated searches, are from calculations in our DFT code, another code. The quickest 26 of 28 steps that were searched afresh in both codes had the same sort of outcome, though in one a search found only a part of the path. Their r²SCAN+rVV10 barriers and other energies differed by a mean 0.018 eV (under 2%), and by at most 0.05 eV but for two reaction energies (0.13 and 0.28 eV), whose searches probably found different products. The other 2 weren't compared.", "In a random 44 steps with a whole barrier, a harder search from another seed moved that by a mean 0.04 eV (3%), and lowered no highest saddle by over 0.05 eV, but in two it found only a barrier 0.3 or 0.5 eV (5 or 48%) higher. Of eight with a partial or stray path, it lowered one by 1.05 eV (75% of those barriers' mean). Of 11 with no barrier, it gave a saddle in one. ", "Energies are electronic ones, extrapolated to no smearing, with no zero-point, thermal or entropy terms and no spin–orbit coupling. They hold for this slab and coverage, and the slab's size wasn't varied for this case."], "reacting_bonds": {"mechanism_searched": "The reacting Si atom gains F, and the O atom from which it parts gains H.", "site_and_mechanism": "directly", "bonds_to_form": ["Si85–F147", "O138–H148"], "bonds_to_break": ["F147–H148", "Si85–O138"]}, "outcome": "One saddle was found on the path.", "values": [{"quantity": "barrier", "definition": "The energy of the saddle less that of the path's start.", "eV": {"r²SCAN+rVV10": 1.02, "CCSD(T) on a cluster": 1.2, "HSE06-D3(BJ)": 1.12, "rev-vdW-DF2": 0.99, "RPBE": 1.2, "ωB97M-V on a cluster": 1.07}, "agreement": "The slab's 3 methods with dispersion span 0.13 eV, or 13% of r²SCAN+rVV10's value.", "zero_point_term_to_add_eV": {"r²SCAN+rVV10": -0.06}}, {"quantity": "saddle's energy from the gas", "definition": "The energy of the saddle less that of the reactants apart. It's negative where the saddle lies below the gas's level.", "eV": {"r²SCAN+rVV10": 0.46, "CCSD(T) on a cluster": 0.73, "HSE06-D3(BJ)": 0.6, "rev-vdW-DF2": 0.45, "RPBE": 0.92, "ωB97M-V on a cluster": 0.57}, "agreement": "The slab's 3 methods with dispersion agree on the sign, and span 0.15 eV, or 33% of r²SCAN+rVV10's value. RPBE, without dispersion, has the same sign as r²SCAN+rVV10.", "zero_point_term_to_add_eV": {"r²SCAN+rVV10": 0.02}}, {"quantity": "reverse barrier", "definition": "The energy of the saddle less that of the path's end.", "eV": {"r²SCAN+rVV10": 0.68, "CCSD(T) on a cluster": 0.88, "HSE06-D3(BJ)": 0.71, "rev-vdW-DF2": 0.58, "RPBE": 0.94, "ωB97M-V on a cluster": 0.72}, "agreement": "The slab's 3 methods with dispersion span 0.13 eV, or 19% of r²SCAN+rVV10's value.", "zero_point_term_to_add_eV": {"r²SCAN+rVV10": -0.04}}, {"quantity": "adsorption energy", "definition": "The energy of the path's start less that of the reactants apart. It's negative where the gas binds, before it reacts. Only places near the reacting sites were searched.", "eV": {"r²SCAN+rVV10": -0.56, "CCSD(T) on a cluster": -0.47, "HSE06-D3(BJ)": -0.53, "rev-vdW-DF2": -0.53, "RPBE": -0.28, "ωB97M-V on a cluster": -0.49}, "agreement": "The slab's 3 methods with dispersion agree on the sign, and span 0.03 eV, or 5% of r²SCAN+rVV10's value. RPBE, without dispersion, has the same sign as r²SCAN+rVV10.", "zero_point_term_to_add_eV": {"r²SCAN+rVV10": 0.08}}, {"quantity": "reaction energy", "definition": "The energy of the products apart less that of the reactants apart. It's negative where the step releases energy. The surface after was relaxed from this path's end, and may not be in its lowest form.", "eV": {"r²SCAN+rVV10": 0.09, "CCSD(T) on a cluster": 0.09, "HSE06-D3(BJ)": 0.12, "rev-vdW-DF2": 0.13, "RPBE": -0.08, "ωB97M-V on a cluster": 0.11}, "agreement": "The slab's 3 methods with dispersion agree on the sign, and span 0.04 eV. RPBE, without dispersion, has the opposite sign to r²SCAN+rVV10.", "zero_point_term_to_add_eV": {"r²SCAN+rVV10": 0.0}}, {"quantity": "reaction energy before anything leaves", "definition": "The energy of the path's end less that of the reactants apart.", "eV": {"r²SCAN+rVV10": -0.23, "CCSD(T) on a cluster": -0.15, "HSE06-D3(BJ)": -0.12, "rev-vdW-DF2": -0.12, "RPBE": -0.03, "ωB97M-V on a cluster": -0.14}, "agreement": "The slab's 3 methods with dispersion agree on the sign, and span 0.11 eV, or 48% of r²SCAN+rVV10's value.", "zero_point_term_to_add_eV": {"r²SCAN+rVV10": 0.06}}, {"quantity": "desorption energy of what leaves", "definition": "The energy of the products apart less that of the path's end. It includes the surface's relaxation afterwards, and no barrier to it was searched for.", "eV": {"r²SCAN+rVV10": 0.32, "CCSD(T) on a cluster": 0.24, "HSE06-D3(BJ)": 0.24, "rev-vdW-DF2": 0.25, "RPBE": -0.05, "ωB97M-V on a cluster": 0.25}, "agreement": "The slab's 3 methods with dispersion agree on the sign, and span 0.08 eV, or 25% of r²SCAN+rVV10's value. RPBE, without dispersion, has the opposite sign to r²SCAN+rVV10.", "zero_point_term_to_add_eV": {"r²SCAN+rVV10": -0.06}}], "rate_constants": {"about": "log₁₀ of rates in s⁻¹ over one saddle at one site, by harmonic transition-state theory. Each takes its method's energies, and r²SCAN+rVV10's quantum vibrations of the atoms that the zero-point terms cover, with those under 50 cm⁻¹ raised to that. The spread is that of the methods with dispersion. It isn't the whole error, since tunnelling, other paths, anharmonic motion and the other atoms' entropy are left out. None is given where a barrier is too low for the theory, or from a molecule that the method binds by under 3kT. They haven't been checked against measurements, and aren't rates of growth or etching.", "tables": [{"of": "From the gas over the saddle. It's for a free site and an ideal gas at 1 Torr, and holds while adsorbed molecules mostly desorb again. None is given where they would mostly fill the site.", "rates": [{"celsius": 25, "log10_per_second": {"r²SCAN+rVV10": -5.4, "CCSD(T) on a cluster": -10.1, "HSE06-D3(BJ)": -7.8, "rev-vdW-DF2": -5.4, "RPBE": -13.2, "ωB97M-V on a cluster": -7.4}, "spread_in_decades": 4.7}, {"celsius": 250, "log10_per_second": {"r²SCAN+rVV10": -2.2, "CCSD(T) on a cluster": -4.9, "HSE06-D3(BJ)": -3.6, "rev-vdW-DF2": -2.2, "RPBE": -6.7, "ωB97M-V on a cluster": -3.4}, "spread_in_decades": 2.7}, {"celsius": 600, "log10_per_second": {"r²SCAN+rVV10": -0.5, "CCSD(T) on a cluster": -2.1, "HSE06-D3(BJ)": -1.3, "rev-vdW-DF2": -0.5, "RPBE": -3.2, "ωB97M-V on a cluster": -1.2}, "spread_in_decades": 1.6}]}, {"of": "From the path's start over the saddle. The molecule can desorb instead, so this doesn't rank gases by how readily they react.", "rates": [{"celsius": 25, "log10_per_second": {"r²SCAN+rVV10": -4.1, "CCSD(T) on a cluster": -7.2, "HSE06-D3(BJ)": -5.9, "rev-vdW-DF2": -3.5, "RPBE": -7.2, "ωB97M-V on a cluster": -4.9}, "spread_in_decades": 3.7}, {"celsius": 250, "log10_per_second": {"r²SCAN+rVV10": 2.9, "CCSD(T) on a cluster": 1.1, "HSE06-D3(BJ)": 1.8, "rev-vdW-DF2": 3.2, "RPBE": 1.1, "ωB97M-V on a cluster": 2.4}, "spread_in_decades": 2.1}, {"celsius": 600, "log10_per_second": {"r²SCAN+rVV10": 6.5, "CCSD(T) on a cluster": 5.5, "HSE06-D3(BJ)": 5.9, "rev-vdW-DF2": 6.7, "RPBE": null, "ωB97M-V on a cluster": 6.2}, "spread_in_decades": 1.2}]}, {"of": "Backwards from the path's end over the saddle. The molecule can desorb instead, so this doesn't rank gases by how readily they react.", "rates": [{"celsius": 25, "log10_per_second": {"r²SCAN+rVV10": -0.1, "CCSD(T) on a cluster": -3.4, "HSE06-D3(BJ)": -0.6, "rev-vdW-DF2": 1.8, "RPBE": null, "ωB97M-V on a cluster": -0.6}, "spread_in_decades": 5.2}, {"celsius": 250, "log10_per_second": {"r²SCAN+rVV10": 4.1, "CCSD(T) on a cluster": 2.2, "HSE06-D3(BJ)": 3.8, "rev-vdW-DF2": 5.2, "RPBE": null, "ωB97M-V on a cluster": 3.8}, "spread_in_decades": 3.0}, {"celsius": 600, "log10_per_second": {"r²SCAN+rVV10": 6.3, "CCSD(T) on a cluster": null, "HSE06-D3(BJ)": null, "rev-vdW-DF2": null, "RPBE": null, "ωB97M-V on a cluster": null}}]}]}, "notes": ["Where two minima follow each other on the path, the saddle between them wasn't located. They can differ in conformation or in bonding.", "Si85–O138 parted between intermediate 1 and the path's end, along a rough scan that rose by 0.05 eV at most and stayed below the highest saddle.", "A separate search over sites and conformers found no product of this equation alone that lies more than 0.05 eV below this path's."], "states": {"about": "All of these are r²SCAN+rVV10's, unless a key names another method. An atom's number is its place in the cell, and a bonded neighbour is any atom within about 1.3 times the sum of the covalent radii, which at a saddle can be a mere contact. Energies count from the surface before the step, with any arriving gas far away. An imaginary wavenumber is from DFT's curvature along a direction that the optimiser's model gave, so its size is roughly a lower limit. Stiff vibrations are the harmonic ones above 1300 cm⁻¹, of the atoms around the reacting bonds alone. A slab's gap and edges are those of the whole thin slab at its k-points, surface states and underside included, so they aren't the material's own. Where a molecule has no bound empty level, its LUMO is a state of its box. The dipole is the whole cell's, and is positive where its positive end is on top. Bader's charges are from VASP's smooth valence density, in basins that critic2 found, and in tests lay up to 0.23 e from those of our DFT code (about 6% of Si's, and 10% of H's). ", "in_order": [{"state": "the surface before the step", "is": "a minimum", "lengths_Å": {"Si85–O138": 1.61}, "stiff_vibrations_per_cm": [3322], "bonded_neighbours_Å": {"Si85": "F146 1.59, O138 1.61, O78 1.61, O77 1.61", "O138": "H145 0.99, Si85 1.61"}, "bader_charges_e": {"Si85": 3.25, "O138": -1.52}, "gap_eV": {"r²SCAN+rVV10": 6.26, "HSE06-D3(BJ)": 7.45}, "band_edges_from_the_vacuum_eV": {"r²SCAN+rVV10": {"highest_filled": -8.19, "lowest_empty": -1.93}, "HSE06-D3(BJ)": {"highest_filled": -9.12, "lowest_empty": -1.67}}, "dipole_e_Å": -0.08}, {"state": "the arriving gas", "is": "a molecule of HF", "lengths_Å": {"F147–H148": 0.92}, "stiff_vibrations_per_cm": [4055], "bonded_neighbours_Å": {"F147": "H148 0.92", "H148": "F147 0.92"}, "bader_charges_e": {"F147": -0.77, "H148": 0.77}, "homo_lumo_gap_eV": {"r²SCAN+rVV10": 9.72, "HSE06-D3(BJ)": 10.73}}, {"state": "the path's start", "is": "a minimum", "energy_eV": -0.56, "lengths_Å": {"Si85–F147": 3.69, "O138–H148": 1.53, "F147–H148": 0.97, "Si85–O138": 1.62}, "stiff_vibrations_per_cm": [3011, 3140], "bonded_neighbours_Å": {"Si85": "F146 1.59, O77 1.60, O78 1.61, O138 1.62", "O138": "H145 1.00, Si85 1.62", "F147": "H148 0.97", "H148": "F147 0.97"}, "bader_charges_e": {"Si85": 3.26, "O138": -1.51, "F147": -0.79, "H148": 0.76, "sum over the atoms from the gas": -0.03}, "gap_eV": {"r²SCAN+rVV10": 6.25, "HSE06-D3(BJ)": 7.44}, "dipole_e_Å": -0.23}, {"state": "the saddle", "is": "a saddle", "energy_eV": 0.46, "lengths_Å": {"Si85–F147": 2.16, "O138–H148": 1.03, "F147–H148": 1.44, "Si85–O138": 1.69}, "angles_deg": {"H148–F147–Si85": 67, "O138–Si85–F147": 69, "F147–H148–O138": 127, "Si85–O138–H148": 96}, "imaginary_wavenumber_per_cm": 275, "stiff_vibrations_per_cm": [1364, 1869, 2824], "bonded_neighbours_Å": {"Si85": "F146 1.59, F147 2.16, O78 1.61, O77 1.64, O138 1.69", "O138": "H148 1.03, H145 1.09, Si85 1.69", "F147": "Si85 2.16", "H148": "O138 1.03"}, "bader_charges_e": {"Si85": 3.27, "O138": -1.47, "F147": -0.8, "H148": 0.7}, "gap_eV": {"r²SCAN+rVV10": 6.26, "HSE06-D3(BJ)": 7.45}, "dipole_e_Å": -0.15}, {"state": "intermediate 1", "is": "a minimum", "energy_eV": 0.2, "lengths_Å": {"Si85–F147": 1.72, "O138–H148": 0.97, "F147–H148": 1.92, "Si85–O138": 1.78}}, {"state": "the path's end", "is": "a minimum", "energy_eV": -0.23, "lengths_Å": {"Si85–F147": 1.58, "O138–H148": 0.96, "F147–H148": 3.71, "Si85–O138": 3.42}, "stiff_vibrations_per_cm": [1625, 3709, 3858], "bonded_neighbours_Å": {"Si85": "F146 1.58, F147 1.58, O77 1.59, O78 1.60", "O138": "H148 0.96, H145 0.97", "F147": "Si85 1.58", "H148": "O138 0.96"}, "bader_charges_e": {"Si85": 3.27, "O138": -1.28, "F147": -0.84, "H148": 0.64}, "gap_eV": {"r²SCAN+rVV10": 5.62, "HSE06-D3(BJ)": 6.89}, "dipole_e_Å": 0.09}, {"state": "the surface after the step", "is": "a minimum", "lengths_Å": {"Si85–F147": 1.58}, "bonded_neighbours_Å": {"Si85": "F147 1.58, F146 1.58, O77 1.59, O78 1.60", "F147": "Si85 1.58"}, "bader_charges_e": {"Si85": 3.27, "F147": -0.84}, "gap_eV": {"r²SCAN+rVV10": 6.21, "HSE06-D3(BJ)": 7.4}, "band_edges_from_the_vacuum_eV": {"r²SCAN+rVV10": {"highest_filled": -8.17, "lowest_empty": -1.96}, "HSE06-D3(BJ)": {"highest_filled": -9.1, "lowest_empty": -1.7}}, "dipole_e_Å": -0.1}, {"state": "the leaving gas", "is": "a molecule of H₂O", "lengths_Å": {"O138–H148": 0.96}, "stiff_vibrations_per_cm": [1636, 3782, 3886], "bonded_neighbours_Å": {"O138": "H145 0.96, H148 0.96", "H148": "O138 0.96"}, "bader_charges_e": {"O138": -1.24, "H148": 0.62}, "homo_lumo_gap_eV": {"r²SCAN+rVV10": 7.2, "HSE06-D3(BJ)": 7.96}}]}, "structures": {"about": "Positions in Å of the reacting groups and the atoms that hold them, with the vacuum along +z. The minima and saddles are r²SCAN+rVV10's. The slab is periodic in its plane, so two bonded atoms may be printed a cell apart.", "the path's start": "O77 -4.99 10.15 13.05; O78 -2.68 11.17 13.75; Si85 -3.99 10.39 14.28; O138 -3.52 9.07 15.08; H145 -3.90 8.15 15.04; F146 -4.70 11.34 15.34; F147 -1.86 8.97 16.94; H148 -2.56 9.01 16.26", "the saddle": "O77 -4.94 10.13 13.14; O78 -2.65 11.05 13.63; Si85 -3.90 10.38 14.38; O138 -3.78 8.84 15.07; H145 -4.06 7.80 15.02; F146 -4.72 11.35 15.34; F147 -2.47 10.38 16.00; H148 -3.12 9.10 15.81", "the path's end": "O77 -4.96 10.13 13.09; O78 -2.66 11.24 13.73; Si85 -3.92 10.41 14.27; O138 -5.56 8.45 16.54; H145 -4.81 7.84 16.46; F146 -4.60 11.23 15.43; F147 -3.31 9.10 14.91; H148 -5.92 8.29 17.42"}, "run_times": ["search for the step's paths with the learned potential PET-MAD and D3(BJ) (148 atoms): 9,539 s on 16 vCPUs (AMD EPYC).", "starts for a second search with the learned potential PET-MAD and D3(BJ) (148 atoms): 557 s on 8 vCPUs (AMD EPYC).", "searches for saddles and their ends with a learned potential, and not DFT (148 atoms): 54 s on one shared H100.", "single points on a second search's paths with the learned potential PET-MAD and D3(BJ) (148 atoms): 95 s on 4 vCPUs (AMD EPYC).", "search for the lowest product with the learned potential PET-MAD and D3(BJ) (148 atoms): 429 s on 16 vCPUs (AMD EPYC).", "first guesses at the step's saddles with the learned potential PET-MAD and D3(BJ) (148 atoms): 558 s on 16 vCPUs (AMD EPYC).", "relaxations with a learned potential, and not DFT (145 atoms): 20 s on one shared H100.", "checks of the proposed structures with the learned potential PET-MAD and D3(BJ) (148 atoms): 46 s on 8 vCPUs (AMD EPYC).", "single points of a molecule or a capped cluster in HSE06-D3(BJ), ωB97M-V, r²SCAN+rVV10, in a triple-zeta basis, in PySCF, 7 runs (2 to 10 atoms): 9 to 93 s each on 8 vCPUs (AMD EPYC, Intel Xeon).", "CCSD(T) of a molecule or a capped cluster in a triple-zeta basis, with MP2 in a quadruple-zeta one, in PySCF, 7 runs (2 to 10 atoms): 6 to 114 s each on 8 vCPUs (AMD EPYC)."]}